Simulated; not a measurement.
{"formula": "SrTiO3", "space_group": "Pm-3m", "property": "the formation energy and the cohesive energy", "method": {"name": "the RPA on formation and cohesion, starting from the crystal as relaxed in r²SCAN", "program": "VASP 6.6.1", "as_run": ["VASP calculated the energy by the RPA, with exact exchange, on r²SCAN's orbitals, for the structure that r²SCAN relaxed, and moved no atom."], "by_quantity": ["formation energy: RPA; from hcp Ti", "cohesive energy: RPA"], "in_general": "Exact exchange plus correlation in the random-phase approximation (RPA), on r²SCAN's orbitals, for the relaxed crystal, its elements and most free atoms, without vibrations. It takes metals and magnets. In our tests it missed 41 measured formation enthalpies by 0.05 eV per atom on average, and r²SCAN by 0.07. Twelve light insulators' cohesive energies were 0.1 to 0.4 eV per atom below the measurements in Goldzak et al. (2022). VASP gives the exchange and correlation energies. In a second check, our DFT code repeats them for the crystal and most elements, but no free atom. Our own scripts combine and extrapolate runs with several cutoffs, k-meshes, boxes and frozen cores.", "caveats": ["In our tests the RPA bound most nonmagnetic oxides and fluorides too weakly, usually by under 0.1 eV per atom, and at worst by about 0.2.", "The error is judged from the changes with the k-mesh and from tests against a second program. The cohesive energy's error also has an allowance for the free atoms, which is largest, and partly a guess, for an open d shell. Both errors leave out the RPA's own error.", "The RPA's orbitals, r²SCAN's and not PBEsol's, were chosen here partly because they matched measured energies and volumes slightly better, in tests that may have included this crystal."]}, "notes": ["VASP calculated the energy by the RPA, with exact exchange, on r²SCAN's orbitals, for the structure that r²SCAN relaxed, and moved no atom.", "The error is judged from the changes with the k-mesh and from tests against a second program. The cohesive energy's error also has an allowance for the free atoms, which is largest, and partly a guess, for an open d shell. Both errors leave out the RPA's own error. Between two forms of one formula the elements cancel, which usually leaves an error of 0.01 to 0.025 eV per atom. The calculations went as far as 64 k-points for SrTiO₃."], "structure": {"cell": {"a": 3.907}, "sites": [["Sr", "1a", 0, 0, 0], ["Ti", "1b", 0.5, 0.5, 0.5], ["O", "3c", 0, 0.5, 0.5]], "relaxed_in": "r²SCAN", "starting_structure": "a measured one from the Crystallography Open Database"}, "values": {"formation_energy_by_the_RPA_in_eV_per_atom": "-3.4 (from hcp Ti)", "cohesive_energy_by_the_RPA_in_eV_per_atom": 6.1}, "notes_on_the_results": {"notes": ["Formation energy by the RPA: −3.40 ± 0.03 eV per atom, from fcc Sr (space group Fm-3m), hcp Ti (space group P6_3/mmc) and O₂ molecules, whose energies were found beforehand. Solid Sr and Ti are as r²SCAN+rVV10 relaxed them.", "r²SCAN itself gives a formation energy of −3.453 eV per atom, from ω-Ti (space group P6/mmm, lower in r²SCAN than its usual form). From the RPA's forms of the elements, without the false moments that it gives metallic Sr, it would give about −3.46. In our tests the RPA bound most nonmagnetic oxides and fluorides too weakly, usually by under 0.1 eV per atom, and at worst by about 0.2.", "Cohesive energy by the RPA: 6.10 ± 0.13 eV per atom, from free atoms, without zero-point motion. For comparison, it gives 1.53 for fcc Sr, 4.6 ± 0.6 for hcp Ti and 2.46 for O₂ molecules, in eV per atom.", "r²SCAN itself gives a cohesive energy of 6.45 eV per atom. On the same structure as the RPA, exact exchange alone gives 3.4 eV per atom."], "on_the_method": {"uncertainty_of_the_calculation": {"formation energy": "0.03 eV per atom", "cohesive energy": "0.13 eV per atom"}}}, "run_times": {"this_calculation": ["Choice of k-meshes: 2 s on 4 vCPUs (AMD EPYC).", "VASP, r²SCAN ground state, 3 runs (5 atoms): from 15 s (3×3×3 k-mesh) to 29 s (432 k-points) on 16 vCPUs, summing to 66 s.", "VASP, RPA@r²SCAN total energy with its ground state (5 atoms, 3×3×3 k-mesh, 540 eV cutoff, all bands, 360 eV response cutoff): 5.8 min on 32 vCPUs (AMD EPYC).", "VASP, RPA@r²SCAN total energy at reduced cutoffs with its ground state, 2 runs (5 atoms, 400 eV cutoff, bands to 220 eV, 150 eV response cutoff): 53 s (3×3×3 k-mesh) and 2.4 min (4×4×4 k-mesh) on 16 vCPUs.", "Together these used 4.2 vCPU-hours."]}}